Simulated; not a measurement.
{"formula": "SmIrSb", "space_group": "Pnma", "property": "surface energy and work function", "of": {"face": "(1 0 1)", "termination": "Sm, with SmIr at 0.15 Å beneath it as cut"}, "method": {"name": "r²SCAN on a slab", "program": "our DFT code", "known_error": "In our r²SCAN tests, work functions were 0.2 eV too low on average and up to 0.7 (37 faces of 16 crystals), and five elements' mean surface energies within 21% of measurement; compounds' are untested."}, "notes": ["The surface stress is rough: in our test on one face of a metal, it went from 0.8 to 1.9 N/m with the mesh and the thickness.", "The cut breaks 12.2 Sm–Ir (3.04 to 3.31 Å), 12.2 Sm–Sb (3.31 to 3.32 Å), 12.2 Sm–Sm (3.77 to 3.81 Å) and 4.1 Ir–Sb (2.70 Å) bonds per nm², for the two new faces together.", "The slab is bare and stoichiometric. A learned potential (PET-OMat) chose its cut and starting positions, from which r²SCAN relaxed it. A reconstruction may have been missed, and no other thickness was tried.", "The values leave out spin–orbit coupling.", "The remaining notes are on the crystal's structure and ground state.", "Sm is calculated as trivalent, with its 4f electrons held in the core, so their moment and levels are left out. Its PAW file is pslibrary's, regenerated with an added f projector that was set by agreement with VASP.", "The ground state's values with spin–orbit coupling are our DFT code's without it, plus the changes that VASP finds in r²SCAN, since our DFT code can't add it with our PAW files that hold 4f electrons in the core."], "values": {"surface_energy_J_per_m2": 1.11, "work_function_eV": 3.12, "tensile_surface_stress_averaged_over_directions_N_per_m": 0.2, "outer_atoms_move_out_from_slab_middle_A": {"Sm": -0.22}}, "structure": {"cell": {"a": 7.311, "b": 4.547, "c": 7.912}, "sites": [["Sm", "4c", 0.0139, 0.25, 0.193], ["Ir", "4c", 0.2958, 0.25, 0.9112], ["Sb", "4c", 0.1773, 0.25, 0.588]], "relaxed_in": "r²SCAN", "starting_structure": "a calculated one from the Materials Project", "slab": {"atoms": 24, "thickness_A": 10.7, "surface_cell": {"a": 4.55, "b": 10.77, "gamma": 90.0}}}, "ground_state": {"method": "r²SCAN", "program": "our DFT code", "energy_above_hull_meV_per_atom": 0, "magnetic_order_without_4f_moments": "none"}, "run_times": {"this_property": ["The learned potential PET-OMat, first guess at the structure, which DFT may not use (12 atoms): 8 s on 4 vCPUs (Intel Xeon).", "The learned potential PET-OMat, screening and relaxations of candidate slabs, 3 runs (at most 112 atoms): from 34 s (1 face) to 4.2 min (13 faces) on 16 vCPUs, summing to 5.5 min.", "Our DFT code, r²SCAN relaxation in a fixed cell, 4 runs (24 atoms, cell with vacuum): from 35 s to 44 s (both of those: 40 k-points, 6 steps) on 16 vCPUs, summing to 2.7 min.", "Our DFT code, r²SCAN single point, 7 runs: from 19 s (12 atoms, 756 k-points) to 41 s (24 atoms, 96 k-points, cell with vacuum) on 16 vCPUs, summing to 3.5 min.", "Together these used 3.1 vCPU-hours.", "These runs were for 4 cuts of its faces together."]}}